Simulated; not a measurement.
{"formula": "Li2TiOS2", "space_group": "P2_1/c", "property": "orbital make-up of the electronic states", "method": {"name": "r²SCAN, with Löwdin's projections of the states", "program": "our DFT code", "known_error": "In our tests on 61 crystals, our DFT code and VASP agreed within 0.05 eV on a centre and 1 point on a share nine times in ten, but another choice of orbitals often changes a share by 10 to 60% of itself, and typically moves a centre by 0.1 eV, or by 0.3 for an early metal's d and 0.7 for a metal's p."}, "notes": ["Our DFT code projects the states on free atoms' orbitals, made orthogonal by Löwdin's method, and our own script averages over energy, so counts and shares are approximate.", "A shell's centre is the mean energy of the middle 80% of its filled states, over all its element's atoms, and its marks are the means around their 10% and 90% points. Its count includes its share of the bonds, so a formally empty shell has one too.", "What a shell has below the lowest energy that is counted, as in the 2s bands of N, O and F, is left out, so its count can be short.", "Energies are from the valence-band top, and states are counted down to −12 eV. A shell may have gaps between its marks, so its centre is a mean and needn't be a level. Weight in a distant band can pull a mark far out, and the centre too.", "The shares of the highest filled and the lowest empty state are means over any states that are degenerate with them. Those within 0.3 eV can differ, since a flatter band nearby can outweigh that state.", "The rest of the states lies in shells that aren't named, such as most elements' outer s, or in no orbital, as between the atoms. Most metals' empty p shells aren't projected on, so their neighbours' counts and shares take in part of that weight.", "The remaining notes are on the crystal's structure and ground state.", "The gap in r²SCAN is typically 20 to 30% too narrow, by our tests."], "structure": {"cell": {"a": 6.434, "b": 12.456, "c": 5.539, "beta": 113.94}, "sites": [["Li", "4e", 0.0891, 0.1391, 0.0499], ["Li", "4e", 0.2911, 0.5563, 0.1759], ["Ti", "4e", 0.484, 0.1811, 0.6379], ["O", "4e", 0.4639, 0.6947, 0.1659], ["S", "4e", 0.1204, 0.1439, 0.5459], ["S", "4e", 0.2927, 0.5483, 0.6341]], "relaxed_in": "r²SCAN", "starting_structure": "a calculated one from the Materials Project"}, "values": {"filled_shells": {"Ti 3d": {"electrons_per_atom": 2.4, "centre_eV": -2.91, "lower_mark_eV": -5.8, "upper_mark_eV": -0.8}, "O 2p": {"electrons_per_atom": 4.9, "centre_eV": -4.0, "lower_mark_eV": -4.7, "upper_mark_eV": -2.4}, "S 3p": {"electrons_per_atom": 4.9, "centre_eV": -1.41, "lower_mark_eV": -2.7, "upper_mark_eV": -0.3}}, "shares_within_0.3_eV_of_the_valence_band_top_percent": {"S 3p": 88, "Ti 3d": 6, "O 2p": 3, "the rest": 2}, "shares_within_0.3_eV_of_the_conduction_band_bottom_percent": {"Ti 3d": 80, "S 3p": 12, "O 2p": 2, "the rest": 6}, "shares_of_the_highest_filled_state_percent": {"S 3p": 92, "Ti 3d": 5, "O 2p": 1, "the rest": 2}, "shares_of_the_lowest_empty_state_percent": {"Ti 3d": 81, "S 3p": 9, "O 2p": 2, "the rest": 9}}, "ground_state": {"method": "r²SCAN", "program": "our DFT code", "energy_above_hull_meV_per_atom": 61, "magnetic_order": "none"}, "run_times": {"this_property": ["Our DFT code, r²SCAN single point with density of states (24 atoms, 75 k-points, 550-point k-mesh for the density of states): 24 s on 16 vCPUs (AMD EPYC)."]}}